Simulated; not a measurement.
{"formula": "CuSnSbTe3", "space_group": "P2_1/m", "property": "Mössbauer parameters", "of": {"nucleus": "121Sb"}, "method": {"name": "r²SCAN+rVV10", "program": "dft", "known_error": "In our tests its isomer shifts missed 16 measured ones by 0.5 mm/s on average, and its quadrupole couplings missed 83 measured ones of various elements, three of them Sb's, by 10% in the median."}, "notes": ["The parameters are for atoms at rest. Velocities are for the γ ray of 37.13 keV. The coupling is eQVzz, for the ground level's tabulated quadrupole moment Q of −543 mb (Stone, IAEA, INDC(NDS)-0833, 2021).", "The isomer shift is against InSb, from the density at the nucleus by a straight line that is fitted to the measured shifts of 16 sites. In our tests that line put InSb itself at +0.47 mm/s, and not at zero. How well it ranks similar crystals hasn't been tested.", "Spin–orbit coupling is left out, which can move the gradients at and beside Sn, Sb and Te. In our tests it moved some heavy elements' by next to nothing, and Bi's in Bi₂Se₃ by over half.", "The remaining notes are on the crystal's structure and ground state.", "r²SCAN+rVV10 puts Cu's and Ag's filled d levels too high, so such a compound's gap is typically 0.6 to 1.1 eV too narrow, and can close."], "caution": "Some of these results are doubtful; see the notes after them.", "structure": {"cell": {"a": 8.983, "b": 4.278, "c": 9.496, "beta": 104.01}, "sites": [["Cu", "2e", 0.0713, 0.25, 0.025], ["Sn", "2e", 0.1652, 0.25, 0.6825], ["Sb", "2e", 0.6585, 0.25, 0.6641], ["Te", "2e", 0.0917, 0.25, 0.3549], ["Te", "2e", 0.5693, 0.25, 0.3154], ["Te", "2e", 0.7703, 0.25, 0.9824]], "relaxed_in": "r²SCAN+rVV10", "starting_structure": "a calculated one from the Alexandria database"}, "values": {"sites": {"Sb": {"isomer_shift_mm_per_s": -5.72, "quadrupole_coupling_mm_per_s": 1.3, "Vzz_1e21_V_per_m2": -2.96, "asymmetry": 0.18, "Vzz_axis": "towards a neighbouring Te"}}}, "ground_state": {"method": "r²SCAN+rVV10", "program": "dft", "energy_above_hull_meV_per_atom": 57, "magnetic_order": "none"}, "notes_on_the_results": {"notes": ["At Sb, a coarser mesh of k-points changes the quadrupole coupling by 0.25 mm/s.", "By Löwdin's projections, Sb's valence shell holds 1.91 s and 2.78 p electrons, of which the p orbital along the axis of Vzz holds 0.94 electrons, and the two across it 0.92 each on average. These counts move charge from anions to cations, so they compare only between sites with like neighbours, and to about 0.03 electron. In our tests an imbalance of under 0.2 electron followed the gradient poorly. In a few test crystals an s electron was worth about −19 mm/s of shift, and a p electron +1."]}, "run_times": {"this_property": ["r²SCAN+rVV10 single point with electric field gradients, 2 runs (12 atoms): 26 s (560 k-points) and 40 s (252 k-points) on 16 vCPUs (Intel Xeon).", "r²SCAN+rVV10 single point (12 atoms, 252 k-points): 46 s on 16 vCPUs (Intel Xeon).", "Together these used 30 vCPU-minutes."]}}